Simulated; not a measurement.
{"formula": "C12H9F6N4P", "space_group": "P2_1", "property": "effective masses", "method": {"name": "r²SCAN+rVV10 without spin–orbit coupling or phonons, as the bare bands' conductivity masses, averaged over each edge's carriers at 300 K", "program": "The DFT code and BoltzTraP2 26.3.1"}, "notes": ["A carrier's mass is the harmonic mean over directions.", "The distance to the next band is the least at one k-point, among the states within 0.1 eV of the edge.", "A density-of-states mass gives the effective density of states at 300 K, and can lie under the conductivity mass where a band isn't parabolic.", "Values are capped at 50 mₑ. A heavier mass is only rough, and the interpolation's noise can make it far too light.", "Coordinates of k are in the reciprocal axes of the conventional cell.", "The remaining notes are on the crystal's structure and ground state.", "In a crystal of molecules, the gap in r²SCAN+rVV10 was typically 35 to 45% narrower than by G₀W₀ in our tests."], "caution": "The crystal's structure or ground state is in some doubt; see the notes after the results.", "structure": {"cell": {"a": 7.45, "b": 10.187, "c": 8.961, "beta": 92.28}, "sites": [["C", "2a", 0.0258, -0.0065, 0.1014], ["C", "2a", 0.051, 0.6069, 0.8251], ["C", "2a", 0.0817, 0.5594, 0.2881], ["C", "2a", 0.1349, 0.5464, 0.1459], ["C", "2a", 0.1242, 0.2696, 0.5541], ["C", "2a", 0.1556, 0, 0.8529], ["C", "2a", 0.2158, 0.0396, 0.5916], ["C", "2a", 0.2203, 0.1567, 0.51], ["C", "2a", 0.3251, 0.9348, 0.5578], ["C", "2a", 0.335, 0.1666, 0.3906], ["C", "2a", 0.4401, 0.9468, 0.4402], ["C", "2a", 0.4453, 0.0621, 0.357], ["H", "2a", 0.0467, 0.4056, 0.867], ["H", "2a", 0.1666, 0.9829, 0.1374], ["H", "2a", 0.155, 0.5843, 0.39], ["H", "2a", 0.2637, 0.5598, 0.0976], ["H", "2a", 0.2912, 0.9754, 0.8886], ["H", "2a", 0.3154, 0.8449, 0.6215], ["H", "2a", 0.3378, 0.2565, 0.3263], ["H", "2a", 0.5237, 0.8648, 0.4102], ["H", "2a", 0.4659, 0.5703, 0.7348], ["P", "2a", 0.4352, 0.2834, 0.9569], ["N", "2a", 0.0154, 0.0095, 0.9393], ["N", "2a", 0.1116, 0.6963, 0.7666], ["N", "2a", 0.0547, 0.3649, 0.5917], ["N", "2a", 0.1001, 0.0302, 0.7137], ["F", "2a", 0.2333, 0.2429, 0.0019], ["F", "2a", 0.364, 0.8253, 0.0869], ["F", "2a", 0.3556, 0.4167, 0.8838], ["F", "2a", 0.4892, 0.6489, 0.9711], ["F", "2a", 0.4068, 0.2101, 0.7977], ["F", "2a", 0.4657, 0.3572, 0.1163]], "relaxed_in": "r²SCAN+rVV10", "starting_structure": "a measured one from the Crystallography Open Database"}, "values": {"electron_mass_mₑ": 4.7, "electron_masses_by_direction_mₑ": {"along b": 2.9, "at 4° from c": 5.1, "at 4° from the normal to the bc plane": 10}, "electron_density_of_states_mass_mₑ": 3.8, "effective_density_of_conduction_states_at_300_K_per_cm3": 1.9e+20, "conduction_bottom_at": "zone-boundary point k = (0.5, 0, 0)", "distance_to_the_next_conduction_band_eV": 0.04, "hole_mass_mₑ": 22, "hole_masses_by_direction_mₑ": {"along b": 9.3, "at 3° from a": 50, "at 3° from the normal to the ab plane": "over 50"}, "hole_density_of_states_mass_mₑ": 12, "effective_density_of_valence_states_at_300_K_per_cm3": 1e+21, "valence_top_at": "zone-boundary point k = (0.5, 0, 0)", "distance_to_the_next_valence_band_eV": 0.0}, "ground_state": {"method": "r²SCAN+rVV10", "program": "dft", "energy_above_hull_meV_per_atom": 252, "magnetic_order": "none"}, "notes_on_the_results": {"notes": ["Holes, whose edge lies at the zone-boundary point k = (0.5, 0, 0): 9.32 mₑ along b, 49.7 at 3° from a and 160 at 3° from the normal to the ab plane, with a harmonic mean of 22.4. Their density-of-states mass, with all bands and valleys, is 12.0 mₑ. At the edge's own wavevector, the next band lies 0.12 eV lower. Among the states within 0.1 eV of the edge, that vertical distance falls to zero.", "The remaining notes are on the crystal's structure and ground state.", "The crystal's relaxation moved far from the starting structure.", "Its volume ends 6% smaller than in the measured structure from which it began. The calculation leaves out thermal and zero-point expansion."], "on_the_method": {"known_error": "We have no test on crystals of molecules or on bands as narrow as its electrons' and holes', whose masses depend strongly on the functional, and whose real carriers often hop as small polarons."}}, "run_times": {"this_property": ["r²SCAN+rVV10 single point with band energies, 5 runs (64 atoms, 16 k-points): from 19 s (bands at 32 k-points) to 4.5 min (bands at 320 k-points) on 16 vCPUs, summing to 12 min.", "BoltzTraP2, band interpolation and Boltzmann transport (64 atoms, 8 bands, 289 irreducible k-points): 3 s on 4 vCPUs (Intel Xeon).", "Together these used 3.2 vCPU-hours."]}}